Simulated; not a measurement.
{"formula": "La4AuSe3", "space_group": "P2/c", "property": "Mössbauer parameters", "of": {"nucleus": "197Au"}, "method": {"name": "r²SCAN+rVV10", "program": "dft", "known_error": "Those of linear gold(I) were 11 to 38% too small, and those of square-planar gold(III) up to 1.9 mm/s off, most of all where the measured one is near zero."}, "notes": ["Spin–orbit coupling is left out, which can move the gradients at and beside Au. In our tests it moved some heavy elements' by next to nothing, and Bi's in Bi₂Se₃ by over half.", "The line was fitted to shifts from −1.47 to +2.45 mm/s, so one outside that range may be further off."], "values": {"sites": {"Au": {"isomer_shift_mm_per_s": null, "quadrupole_splitting_mm_per_s": 0.95, "Vzz_1e21_V_per_m2": 8.84, "asymmetry": 0.29, "Vzz_axis": "at 30° to its shortest bond (to La)"}}}, "structure": {"cell": {"a": 7.549, "b": 8.663, "c": 7.438, "beta": 109.41}, "sites": [["La", "4g", 0.2482, 0.1251, 0.001], ["La", "4g", 0.252, 0.3742, 0.5015], ["Au", "2e", 0, 0.6242, 0.25], ["Se", "2e", 0, 0.1243, 0.25], ["Se", "2f", 0.5, 0.3726, 0.25], ["Se", "2f", 0.5, 0.8792, 0.25]], "relaxed_in": "r²SCAN+rVV10", "starting_structure": "a calculated one from the Alexandria database"}, "ground_state": {"method": "r²SCAN+rVV10", "program": "dft", "energy_above_hull_meV_per_atom": 33, "magnetic_order": "none"}, "notes_on_the_results": {"notes": ["The parameters are for atoms at rest. Velocities are for the γ ray of 77.3 keV. The splitting has the sign of eQVzz, for the ground level's tabulated quadrupole moment Q of +547 mb (Stone, IAEA, INDC(NDS)-0833, 2021).", "At Au the isomer shift comes out as +8.63 mm/s.", "At Au, a coarser mesh of k-points changes the quadrupole splitting by 0.07 mm/s.", "By Löwdin's projections in the DFT code, Au's d orbitals hold 9.54 electrons, and dxy + dx²−y² − (dxz + dyz)/2 − dz² is 0.00, with z along the axis of Vzz. These counts move charge from anions to cations, so they compare only between sites with like neighbours, and to about 0.03 electron. A positive imbalance makes Vzz more positive, but uneven p orbitals, which aren't counted, often outweigh it.", "The isomer shift is against a source in Pt, from the density at the nucleus by a straight line that is fitted to the measured shifts of 12 sites. It misses those by nearly a fifth of their range, so the shift isn't given as a value."]}, "run_times": {"this_property": ["r²SCAN+rVV10 single point with electric field gradients (16 atoms, 432 k-points): 58 s on 16 vCPUs (Intel Xeon).", "r²SCAN+rVV10 single point with electric field gradients on a coarser k-mesh as a check (16 atoms, 192 k-points): 97 s on 4 vCPUs (Intel Xeon).", "r²SCAN+rVV10 single point (16 atoms, 192 k-points): 45 s on 16 vCPUs (AMD EPYC).", "Together these used 34 vCPU-minutes."]}}